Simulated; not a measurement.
{"formula": "Ca2RuPt3Si4", "space_group": "P-4m2", "property": "relaxed structure and formation energy", "method": {"name": "r²SCAN", "program": "dft", "known_error": "On alloys and other crystals with few anions or none in our tests, it missed measured formation enthalpies by 0.05 eV per atom and volumes by 1.5% on average. Its competing phases and elements may have used one too. Put on one zero, their energies agreed within 0.13 meV per atom in nine of ten, but about one magnetic run in fifty ended in another state."}, "notes": ["A learned potential took the relaxation's first steps, and DFT finished it. No distortion of lower symmetry was looked for, except any that an order of spins or orbitals brings, so the crystal may be unstable against one.", "The values with spin–orbit coupling rest on a further run, with no atom moved. All the others leave it out.", "The hull is built from a list of measured and predicted phases of these elements, in the same method. Most of those were relaxed by a learned potential and then loosely by DFT, which in a few left the potential's cell as it was.", "In our tests the cohesive energies of 22 transition metals missed by 0.4 eV per atom on average, and a compound carries its elements' errors in proportion.", "The states at the Fermi level are averaged over about 0.1 eV.", "A label such as Pt1 counts that element's sites, in the structure's order.", "The formation energy is relative to fcc Ca, hcp Ru, fcc Pt and diamond Si.", "Our list of phases has no other structure of this formula, so none was compared."], "values": {"formation_energy_eV_per_atom": -0.998, "energy_above_hull_meV_per_atom": 0, "cohesive_energy_eV_per_atom": 5.62, "band_gap_eV": 0.0, "states_at_fermi_level_per_eV_per_atom": 0.39, "unenhanced_sommerfeld_coefficient_mJ_per_K2_per_mol_of_atoms": 0.92, "density_g_per_cm3": 8.54, "volume_Å3_per_atom": 17.09, "magnetic_order": "none", "formation_energy_with_spin_orbit_eV_per_atom": -0.991, "band_gap_with_spin_orbit_eV": 0.0, "states_at_fermi_level_with_spin_orbit_per_eV_per_atom": 0.4, "dimensions_of_bonding": 3, "is_polar": false, "nearest_neighbours_Å": {"Pt–Si": 2.42, "Ru–Si": 2.42, "Ca–Pt": 3.16}, "neighbours": {"Ca": "6 Pt (4 at 3.16 and 2 at 3.25 Å), 8 Si (4 at 3.18 and 4 at 3.24 Å) and 2 Ru at 3.25 Å [1 more Si at 3.78 Å]", "Ru": "4 Si at 2.42 Å, 4 Pt at 2.92 Å and 4 Ca at 3.25 Å", "Pt1": "4 Si at 2.42 Å, 4 Ru at 2.92 Å and 4 Ca at 3.25 Å", "Pt2": "5 Si (4 at 2.43 and 1 at 2.46 Å) and 4 Ca at 3.16 Å", "Si1 and Si2": "4 Pt at 2.43 Å, 4 Si at 2.92 Å and 4 Ca at 3.24 Å", "Si3": "2 Ru at 2.42 Å, 3 Pt (2 at 2.42 and 1 at 2.46 Å) and 4 Ca at 3.18 Å [1 more Ca at 3.78 Å]"}, "shortest_distances_of_other_pairs_Å": {"Pt–Pt": 3.9}, "lowest_mixture_of_other_formulas": [{"formula": "CaPt2Si2", "space_group": "P4/nmm", "share_of_atoms": 0.5, "formation_energy_eV_per_atom": -1.013, "structure_is_by_analogy": true}, {"formula": "CaRuPtSi2", "space_group": "I-4m2", "share_of_atoms": 0.5, "formation_energy_eV_per_atom": -0.949, "structure_is_from": "Alexandria"}], "energy_above_that_mixture_meV_per_atom": -17}, "structure": {"cell": {"a": 4.132, "c": 10.014}, "sites": [["Ca", "2g", 0, 0.5, 0.2512], ["Ru", "1a", 0, 0, 0], ["Pt", "1b", 0.5, 0.5, 0], ["Pt", "2g", 0, 0.5, 0.6286], ["Si", "1c", 0.5, 0.5, 0.5], ["Si", "1d", 0, 0, 0.5], ["Si", "2g", 0, 0.5, 0.8741]], "relaxed_in": "r²SCAN", "before_relaxation": {"source": "a calculated one from the Alexandria database", "space_group": "P-4m2", "cell": {"a": 4.151, "c": 10.096}, "sites": [["Ca", "2g", 0, 0.5, 0.2522], ["Ru", "1a", 0, 0, 0], ["Pt", "1b", 0.5, 0.5, 0], ["Pt", "2g", 0, 0.5, 0.6292], ["Si", "1c", 0.5, 0.5, 0.5], ["Si", "1d", 0, 0, 0.5], ["Si", "2g", 0, 0.5, 0.8732]]}}, "notes_on_the_results": {"notes": ["The relaxed crystal is itself among the listed phases, one from Alexandria.", "No lower state came from starting with parallel spins."]}, "run_times": {"relaxation_and_ground_state": ["The learned potential PET-MAD, first guess at the structure, which DFT may not use (10 atoms): 16 s on 4 vCPUs (Intel Xeon).", "r²SCAN single point, 5 runs (10 atoms): from 12 s (196 k-points, light settings) to 28 s (576 k-points) on 4 vCPUs (AMD EPYC), summing to 96 s.", "r²SCAN relaxation (10 atoms, 256 k-points, 6 steps): 15 s on 16 vCPUs (AMD EPYC).", "r²SCAN single point with band energies (10 atoms, 256 k-points, bands at 144 k-points): 16 s on 16 vCPUs (AMD EPYC).", "r²SCAN single point with density of states (10 atoms, 147 k-points, 1,176-point k-mesh for the density of states): 20 s on 4 vCPUs (AMD EPYC).", "r²SCAN+SOC single point with density of states (10 atoms, 147 k-points, 1,176-point k-mesh for the density of states): 46 s on 16 vCPUs (AMD EPYC).", "Together these used 29 vCPU-minutes."]}}